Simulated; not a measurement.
{"formula": "Zr2V4Al3N3", "space_group": "C2/c", "property": "magnetic ground state among collinear orders", "method": {"name": "r²SCAN", "program": "dft", "known_error": "On metals of V to Ni other than oxides and halides in our tests, it told rightly whether a magnet has a net moment or is an antiferromagnet in 82 of 96, made strong magnets' net moments 14% too large on average, and gave moments to 13 of 22 that have no magnetic order. Its competing phases and elements may have used any of our builds. Put on one zero, their energies agreed within 0.13 meV per atom in nine of ten, but about one magnetic run in fifty ended in another state."}, "notes": ["The moments are spins alone, and a site's is that within a sphere whose radius is about 0.4 of its atom's shortest bond.", "A label such as V1 counts that element's sites, in the structure's order.", "Plain r²SCAN's moments in the antiferromagnetic metals that we tested were about right where the measured ones are large, but 1 to 2 μB too high where those are about 2 μB or less. Plain r²SCAN also gives moments, small or large, to many metals that have no magnetic order."], "caution": "Some of these results are doubtful; see the notes after them.", "values": {"magnetic_order": "antiferromagnetic", "kind_of_order_is_decided_in_this_method": true, "net_moment_μB_per_formula_unit": 0.0, "site_moments_μB": {"V1": [0.6, -0.6], "V2": [0.58, -0.58]}, "list_of_orders": [{"order": "the ground state's order (spins opposed in all of the V1–V2 pairs at 2.60 Å, all of the V1–V1 pairs at 2.60 Å, all at 3.95 Å, all of the V1–V2 pairs at 3.96 Å, all of the V2–V2 pairs at 3.96 Å and none of the V1–V2 pairs at 4.59 Å)", "energy_meV_per_magnetic_atom": -8.3}, {"order": "spins opposed in all of the V1–V2 pairs at 2.60 Å, none of the V1–V1 pairs at 2.60 Å, all at 3.95 Å, none of the V1–V2 pairs at 3.96 Å, all of the V2–V2 pairs at 3.96 Å and none of the V1–V2 pairs at 4.59 Å (0.4 μB on V)", "energy_meV_per_magnetic_atom": -2.3}, {"order": "spins opposed in all of the V1–V2 pairs at 2.60 Å, none of the V1–V1 pairs at 2.60 Å, all at 3.95 Å, none of the V1–V2 pairs at 3.96 Å, all of the V2–V2 pairs at 3.96 Å and all of the V1–V2 pairs at 4.59 Å (0.2 μB on V)", "energy_meV_per_magnetic_atom": -0.9}, {"order": "parallel spins (0.1 μB on V)", "energy_meV_per_magnetic_atom": 0}]}, "structure": {"cell": {"a": 9.046, "b": 5.237, "c": 13.372, "beta": 103.05}, "sites": [["Zr", "8f", 0.0431, 0.0815, 0.8853], ["V", "8f", 0.1082, 0.4141, 0.0741], ["V", "8f", 0.2266, 0.4181, 0.4259], ["Al", "4e", 0, 0.4299, 0.25], ["Al", "8f", 0.2435, 0.1602, 0.2499], ["N", "4c", 0.25, 0.25, 0], ["N", "8f", 0.0819, 0.2457, 0.4999]], "relaxed_in": "r²SCAN", "starting_structure": "a calculated one from the Open Quantum Materials Database"}, "ground_state": {"method": "r²SCAN", "program": "dft", "energy_above_hull_meV_per_atom": 4}, "notes_on_the_results": {"notes": ["By their coarse meshes of k-points, the list's energies can be several meV off.", "Spins are opposed in all of the V1–V2 pairs at 2.61 Å and in all of the V1–V1 pairs at 2.61 Å. The spins form (001) layers 1.9 to 4.6 Å apart, two up and two down. The pairs that N bridges at over 140° are V–N–V at 3.97 Å (179 to 180°), all opposed. Only some starts reach its moments, and DFT often gives such a metal moments that the real one lacks, so this one's may not be real.", "This is the lowest state found from 56 collinear starts. The list's distances and energies, per V, are from rougher runs with fewer k-points, on the structure relaxed from parallel spins. With the two compared states relaxed and with the full k-points, this state lies 9.5 meV per V below the state without moments. The list leaves out the state without moments, which lies at +0.1."]}}